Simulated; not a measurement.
{"formula": "HfTi2Ga", "space_group": "Cmcm", "property": "plasma frequency and Fermi velocity", "method": {"name": "r²SCAN", "program": "The DFT code and BoltzTraP2 26.3.1", "known_error": "In our tests on 28 metals, its plasma frequencies missed the measured ones by 13% in the median and were mostly too high, most of all in the magnets Fe and FeSn, at 1.7 and 2.6 times the measured."}, "notes": ["BoltzTraP2 interpolated the bands from 663 irreducible k-points. The sums over the Fermi surface are at 300 K, without spin–orbit coupling. The plasma frequency is Drude's, unscreened. All electrons are taken to have one mean free path λ, which isn't calculated. Correlations that make electrons heavier are left out.", "These are the figures of the magnetic order that is given, and can change much with that order.", "The remaining notes are on the crystal's structure and ground state.", "r²SCAN can give a metal moments that are too large, or that the real one lacks, and can choose the wrong order."], "structure": {"cell": {"a": 3.894, "b": 19.482, "c": 3.795}, "sites": [["Hf", "4c", 0, 0.1958, 0.25], ["Ti", "4c", 0, 0.5561, 0.25], ["Ti", "4c", 0, 0.9393, 0.25], ["Ga", "4c", 0, 0.3394, 0.25]], "relaxed_in": "r²SCAN", "starting_structure": "a calculated one from the Alexandria database"}, "values": {"plasma_frequency_eV": 2.97, "rms_fermi_velocity_1e5_m_per_s": 2.64, "resistivity_times_mean_free_path_1e-16_ohm_m2": 16.1, "lowest_plasma_frequency_eV": 2.04, "highest_plasma_frequency_eV": 3.65, "resistivity_times_mean_free_path_along_best_axis_1e-16_ohm_m2": 10.8, "resistivity_times_mean_free_path_along_worst_axis_1e-16_ohm_m2": 32.5}, "ground_state": {"method": "r²SCAN", "program": "dft", "energy_above_hull_meV_per_atom": 40, "magnetic_order": "antiferromagnetic"}, "notes_on_the_results": {"notes": ["The plasma frequency is 3.65 eV along c, 2.99 along a and 2.04 along b, with a root mean square of 2.97. On their own k-mesh, these sums have 0.87 states per eV and atom at the Fermi level.", "The resistivity times λ is 10.8 × 10⁻¹⁶ Ω m² along c, 15.7 along a and 32.5 along b, with a harmonic mean of 16.1."]}, "run_times": {"this_property": ["r²SCAN single point with band energies, 5 runs (8 atoms, 640 k-points, spin-polarised): from 33 s (bands at 98 k-points) to 83 s (bands at 320 k-points) on 16 vCPUs, summing to 4.2 min.", "BoltzTraP2, band interpolation and Boltzmann transport, 3 runs (8 atoms, 12 bands): from 6 s (98 irreducible k-points) to 9 s (663 irreducible k-points) on 4 vCPUs (AMD EPYC), summing to 21 s.", "Together these used 69 vCPU-minutes."]}}